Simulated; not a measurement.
{"material": "amorphous Hf₀.₈Ge₀.₂O₂ on Si₃Ge", "family": "amorphous insulators on silicon, germanium and other cubic channels", "design": {"channel": "Si3Ge", "host": "Hf", "guest": "Ge", "share": 0.2, "nitrogen": 0}, "what": "one periodic stack of amorphous Hf₀.₈Ge₀.₂O₂ and Si₃Ge(001), with two interfaces", "formula": "Hf32Ge32O96Si64", "method": "A stack is periodic, with two abrupt interfaces on Si₃Ge(001), and has no native oxide, interlayer, hydrogen or fixed charge. The insulator has just enough extra anions to take the electrons of the faces' cut bonds. The channel is an unstrained, ordered cell of eight atoms, and not a random alloy. The insulator was melted and quenched between the faces by the learned potential PET-MAD, with every mass set to 25 u, under restraints that keep the channel whole, its back bonds free of anions, the anions apart and the film unpolarised. Then r²SCAN relaxed it for up to about eight steps at one k-point, with the channel's inner planes held, and lined up the two sides by the potentials at their atoms. The insulator's edges are medians over 6 cells of the glass alone, which PET-MAD quenched and r²SCAN relaxed. They are from PBE0 with 1/ε∞ of exact exchange, in one snapshot of PET-MAD's zero-point and 300 K vibrations. The channel's edges are HSE06's at r²SCAN's lattice, with the valence edge raised as spin–orbit coupling raises r²SCAN's. The code is our DFT code, but for the channel's lattice and spin–orbit shift and the glass's ε∞, which are VASP's.", "check_against_measurements": {"summary": "This method failed its check, against internal photoemission from one group on 12 channels and photoemission from seven groups on silicon. Between channels, a change in the insulator's conduction edge over the channel's valence edge was 0.68 eV off (root mean square), where 0.5 was allowed and predicting no change gives 0.70. A change of insulator was 0.69 eV off for electrons, against 0.64, and 0.87 for holes, against 0.92. Without silica, both were about twice as far off as predicting no change. Against internal photoemission, the conduction edges of insulators other than silica lay 0.5 eV too low on silicon, on average, and 0.5 eV too high on germanium. Barriers for holes were 0.7 eV too high on average, and Al₂O₃'s and HfO₂'s on silicon 0.9 to 2.3 eV too high. Nine of the alloy channels weren't compared, SiGe among them. The channel's gap, which the barrier for electrons subtracts, is unchecked, as are the density, the permittivity and the bonds.", "properties": {}}, "caveats": ["The potential feels no long-range field, and it sets where the ions near the interface end up, and so the interface's dipole. Melting eight pairs again in r²SCAN moved their mean barriers by up to 0.7 eV, and the standard errors leave that out.", "A stack has a gap if r²SCAN gives it over 0.3 eV at its one k-point. The others are averaged in, and the mean is unsound if they are the majority.", "By our own rule, a cell is partly crystallised if its cations' strongest Bragg peak is over half a perfect crystal's. Glassy ones have 0.15 to 0.4 of it, and some lie between.", "The hybrid's gaps of these glasses can miss those of real films by about 2 eV either way. Silica's is 9.9 eV against a measured 8.9 (Afanas'ev and Stesmans, 2000)."], "against_photoemission": "This very pair wasn't compared. In the check's HfO₂ on Si, the insulator's conduction edge over the channel's valence edge is 0.65 eV below the median of 3 series of measurements (whose values span 0.1 eV), and the barrier for holes is 1.12 eV above the median of 6 series of measurements (whose values span 0.6 eV). In the check's Hf₀.₉Si₀.₁O₂ on Si, the insulator's conduction edge over the channel's valence edge is 0.25 eV below one group's measured value, and the barrier for holes is 0.63 eV above one group's measured value. This design may miss by another amount.", "this_stack": {"electron_barrier_ev": 1.385, "hole_barrier_ev": 3.77, "r2scan_gap_at_one_k_point_ev": 1.014}, "mean_of_all_stacks": {"electron_barrier_ev": 1.816, "hole_barrier_ev": 3.338, "percent_with_a_gap": 50.0}, "partly_crystallised": false, "strongest_bragg_peak_of_the_cations": 0.277, "mean_atom_of_the_channel_faces": {"bonds_to_insulator_anions": 2.125, "bonds_to_insulator_cations": 0.0, "bonds_along_the_face": 0.0, "share_with_under_four_bonds": 0.0}, "largest_force_left_ev_angstrom": 0.029, "quench_ps": 14.4, "structure_from_learned_potential": {"lattice_angstrom": [[10.99, 0.0, 0.0], [0.0, 10.99, 0.0], [0.0, 0.0, 31.567]], "sites_fractional": [["Si", 0.993, 0.9949, 0.4237], ["Si", 0.2008, 0.1848, 0.4411], ["Si", 0.9783, 0.4804, 0.4424], ["Si", 0.2707, 0.7644, 0.4357], ["Si", 0.4841, 0.9621, 0.4419], ["Si", 0.7638, 0.2795, 0.4435], ["Si", 0.4794, 0.499, 0.4398], ["Si", 0.8011, 0.7849, 0.4323], ["Ge", 0.1197, 0.3601, 0.3995], ["Si", 0.3742, 0.1154, 0.3985], ["Ge", 0.1287, 0.8647, 0.3889], ["Si", 0.3746, 0.6245, 0.3918], ["Ge", 0.6184, 0.3775, 0.3973], ["Si", 0.8643, 0.1369, 0.3928], ["Ge", 0.6298, 0.87, 0.3949], ["Si", 0.8875, 0.624, 0.3929], ["Si", 0.997, 0.2507, 0.3491], ["Ge", 0.2549, 0.0006, 0.3482], ["Si", 0.0011, 0.7447, 0.3466], ["Ge", 0.2449, 0.494, 0.3511], ["Si", 0.4961, 0.2469, 0.3522], ["Ge", 0.7464, 0.0035, 0.3488], ["Si", 0.5016, 0.7477, 0.349], ["Ge", 0.7484, 0.5015, 0.3505], ["Si", 0.1236, 0.1264, 0.3046], ["Si", 0.3764, 0.3736, 0.3046], ["Si", 0.1236, 0.6264, 0.3046], ["Si", 0.3764, 0.8736, 0.3046], ["Si", 0.6236, 0.1264, 0.3046], ["Si", 0.8764, 0.3736, 0.3046], ["Si", 0.6236, 0.6264, 0.3046], ["Si", 0.8764, 0.8736, 0.3046], ["Si", 0.9986, 0.0014, 0.2621], ["Si", 0.2514, 0.2486, 0.2621], ["Si", 0.9986, 0.5014, 0.2621], ["Si", 0.2514, 0.7486, 0.2621], ["Si", 0.4986, 0.0014, 0.2621], ["Si", 0.7514, 0.2486, 0.2621], ["Si", 0.4986, 0.5014, 0.2621], ["Si", 0.7514, 0.7486, 0.2621], ["Ge", 0.1236, 0.3736, 0.2186], ["Si", 0.3764, 0.1264, 0.2186], ["Ge", 0.1236, 0.8736, 0.2186], ["Si", 0.3764, 0.6264, 0.2186], ["Ge", 0.6236, 0.3736, 0.2186], ["Si", 0.8764, 0.1264, 0.2186], ["Ge", 0.6236, 0.8736, 0.2186], ["Si", 0.8764, 0.6264, 0.2186], ["Si", 0.9986, 0.2486, 0.1741], ["Ge", 0.2514, 0.0014, 0.1741], ["Si", 0.9986, 0.7486, 0.1741], ["Ge", 0.2514, 0.5014, 0.1741], ["Si", 0.4986, 0.2486, 0.1741], ["Ge", 0.7514, 0.0014, 0.1741], ["Si", 0.4986, 0.7486, 0.1741], ["Ge", 0.7514, 0.5014, 0.1741], ["Si", 0.1236, 0.1264, 0.1306], ["Si", 0.3764, 0.3736, 0.1306], ["Si", 0.1236, 0.6264, 0.1306], ["Si", 0.3764, 0.8736, 0.1306], ["Si", 0.6236, 0.1264, 0.1306], ["Si", 0.8764, 0.3736, 0.1306], ["Si", 0.6236, 0.6264, 0.1306], ["Si", 0.8764, 0.8736, 0.1306], ["Si", 0.0004, 0.9999, 0.0877], ["Si", 0.2517, 0.2528, 0.0881], ["Si", 0.004, 0.4974, 0.0896], ["Si", 0.249, 0.7556, 0.089], ["Si", 0.499, 0.9992, 0.0867], ["Si", 0.75, 0.2495, 0.0848], ["Si", 0.4971, 0.5084, 0.085], ["Si", 0.7563, 0.7427, 0.0862], ["Ge", 0.1042, 0.3546, 0.0458], ["Si", 0.3861, 0.1405, 0.0441], ["Ge", 0.1271, 0.8792, 0.0429], ["Si", 0.3706, 0.6419, 0.0439], ["Ge", 0.6384, 0.3958, 0.0384], ["Si", 0.8854, 0.1258, 0.0433], ["Ge", 0.6204, 0.8607, 0.0441], ["Si", 0.8964, 0.6249, 0.0434], ["Si", 0.9802, 0.2183, 0.9841], ["Ge", 0.2255, 0.0486, 0.0023], ["Si", 0.0333, 0.7298, 0.9992], ["Ge", 0.2271, 0.5069, 0.0092], ["Si", 0.5154, 0.2066, 0.9877], ["Ge", 0.74, 0.0069, 0.004], ["Si", 0.4934, 0.7562, 0.995], ["Ge", 0.814, 0.4705, 0.9954], ["O", 0.9523, 0.8179, 0.7261], ["O", 0.6802, 0.5599, 0.6741], ["O", 0.3717, 0.5997, 0.5649], ["O", 0.4718, 0.009, 0.6587], ["Hf", 0.2019, 0.5787, 0.7908], ["O", 0.961, 0.7576, 0.5353], ["Hf", 0.1065, 0.6628, 0.5255], ["O", 0.13, 0.179, 0.9785], ["O", 0.608, 0.3801, 0.8852], ["O", 0.1219, 0.6197, 0.9812], ["Hf", 0.7229, 0.2255, 0.7435], ["O", 0.5207, 0.7694, 0.5445], ["O", 0.3978, 0.5775, 0.9005], ["O", 0.2187, 0.718, 0.7326], ["Hf", 0.5241, 0.5149, 0.7581], ["Hf", 0.5517, 0.5805, 0.5381], ["Hf", 0.2998, 0.3527, 0.7066], ["O", 0.121, 0.3642, 0.7016], ["Hf", 0.9218, 0.9059, 0.9119], ["O", 0.5378, 0.8225, 0.8098], ["O", 0.7768, 0.9813, 0.9478], ["O", 0.6684, 0.6489, 0.7544], ["Ge", 0.1464, 0.933, 0.6021], ["O", 0.8208, 0.4953, 0.8392], ["O", 0.1254, 0.3173, 0.9002], ["Hf", 0.8106, 0.0094, 0.5943], ["O", 0.4574, 0.6504, 0.716], ["Hf", 0.2011, 0.5414, 0.9109], ["O", 0.4447, 0.0705, 0.7919], ["O", 0.0918, 0.0824, 0.4494], ["O", 0.9681, 0.8081, 0.9627], ["O", 0.7391, 0.6211, 0.5538], ["Hf", 0.5935, 0.0078, 0.8207], ["O", 0.7315, 0.8975, 0.7875], ["O", 0.8416, 0.036, 0.8701], ["O", 0.2843, 0.4573, 0.96], ["O", 0.5433, 0.5846, 0.4755], ["O", 0.7027, 0.8977, 0.627], ["O", 0.7264, 0.8364, 0.7122], ["O", 0.9909, 0.9617, 0.602], ["O", 0.5864, 0.5541, 0.6036], ["Hf", 0.8112, 0.6691, 0.6983], ["Hf", 0.9727, 0.3899, 0.7335], ["O", 0.433, 0.7247, 0.6416], ["O", 0.9722, 0.9867, 0.781], ["Hf", 0.9213, 0.1291, 0.8204], ["O", 0.1954, 0.8255, 0.561], ["O", 0.8456, 0.682, 0.6363], ["O", 0.8958, 0.254, 0.7721], ["O", 0.2333, 0.0679, 0.6018], ["Ge", 0.7755, 0.1369, 0.9148], ["O", 0.2965, 0.2116, 0.7521], ["Hf", 0.3487, 0.7975, 0.6958], ["O", 0.3504, 0.2029, 0.671], ["O", 0.3014, 0.1122, 0.8735], ["O", 0.1671, 0.7139, 0.902], ["O", 0.8056, 0.202, 0.5782], ["Hf", 0.6377, 0.2351, 0.5478], ["Hf", 0.1438, 0.1392, 0.9093], ["O", 0.0807, 0.9659, 0.8849], ["O", 0.4579, 0.8664, 0.9627], ["O", 0.029, 0.542, 0.4858], ["O", 0.3204, 0.4815, 0.6463], ["O", 0.0548, 0.4509, 0.7883], ["Hf", 0.3649, 0.7854, 0.5863], ["Ge", 0.8502, 0.9256, 0.749], ["Hf", 0.4037, 0.0827, 0.719], ["Ge", 0.8081, 0.7457, 0.5277], ["O", 0.7733, 0.1014, 0.6492], ["O", 0.6298, 0.6364, 0.8882], ["O", 0.2757, 0.3581, 0.5696], ["Ge", 0.5721, 0.9265, 0.5408], ["O", 0.7089, 0.1567, 0.809], ["O", 0.8652, 0.7681, 0.8803], ["O", 0.4378, 0.9511, 0.5769], ["O", 0.953, 0.1389, 0.9376], ["O", 0.5482, 0.3544, 0.9875], ["Ge", 0.2675, 0.4979, 0.5938], ["O", 0.5518, 0.6356, 0.9746], ["O", 0.5075, 0.8889, 0.7257], ["O", 0.8111, 0.3192, 0.6979], ["O", 0.372, 0.8566, 0.8766], ["O", 0.2187, 0.7119, 0.4798], ["O", 0.8985, 0.8947, 0.4468], ["Ge", 0.7488, 0.5742, 0.6133], ["Hf", 0.4969, 0.5545, 0.6611], ["Hf", 0.0272, 0.3959, 0.8525], ["O", 0.246, 0.2121, 0.4885], ["O", 0.54, 0.3961, 0.5346], ["O", 0.9246, 0.5546, 0.7216], ["Hf", 0.4713, 0.6928, 0.8545], ["O", 0.6405, 0.0567, 0.5645], ["Hf", 0.5527, 0.5106, 0.9278], ["O", 0.7546, 0.5182, 0.9449], ["O", 0.5872, 0.2627, 0.6144], ["O", 0.5052, 0.555, 0.8166], ["O", 0.5681, 0.0166, 0.8799], ["Hf", 0.7123, 0.3505, 0.8376], ["O", 0.4519, 0.1811, 0.5495], ["O", 0.8691, 0.3828, 0.4537], ["O", 0.0944, 0.1884, 0.8303], ["O", 0.4841, 0.4121, 0.7027], ["O", 0.3229, 0.4759, 0.7581], ["O", 0.6435, 0.1377, 0.9962], ["O", 0.6448, 0.3731, 0.7759], ["O", 0.5435, 0.9816, 0.4889], ["O", 0.3713, 0.8677, 0.4485], ["Hf", 0.119, 0.8582, 0.7571], ["O", 0.2074, 0.958, 0.8043], ["Hf", 0.4203, 0.9935, 0.9178], ["O", 0.8774, 0.2771, 0.8584], ["Hf", 0.823, 0.5986, 0.8907], ["O", 0.0945, 0.7438, 0.8052], ["O", 0.385, 0.4093, 0.4644], ["O", 0.4552, 0.1583, 0.9452], ["Hf", 0.2686, 0.1218, 0.8112], ["O", 0.8157, 0.4335, 0.6087], ["O", 0.2661, 0.9513, 0.7213], ["O", 0.76, 0.7187, 0.4763], ["O", 0.9978, 0.5257, 0.8965], ["O", 0.7049, 0.2336, 0.4878], ["Ge", 0.6138, 0.7993, 0.7593], ["Hf", 0.6533, 0.9837, 0.6779], ["O", 0.3081, 0.6954, 0.8234], ["Hf", 0.7544, 0.2814, 0.6349], ["O", 0.2493, 0.0154, 0.9469], ["Hf", 0.3655, 0.3129, 0.5183], ["O", 0.7899, 0.055, 0.7255], ["O", 0.9096, 0.3477, 0.9754], ["O", 0.1971, 0.4912, 0.8484], ["O", 0.5788, 0.1425, 0.717], ["Hf", 0.4037, 0.1179, 0.6109], ["O", 0.7448, 0.8845, 0.5426], ["Hf", 0.1994, 0.8248, 0.8562], ["O", 0.2405, 0.8434, 0.6389], ["O", 0.1349, 0.57, 0.5793]]}, "structure_after_r2scan": {"lattice_angstrom": [[10.99, 0.0, 0.0], [0.0, 10.99, 0.0], [0.0, 0.0, 31.567]], "sites_fractional": [["Si", 0.9893, 0.998, 0.4228], ["Si", 0.2017, 0.1822, 0.4391], ["Si", 0.9711, 0.4817, 0.441], ["Si", 0.2651, 0.7661, 0.4341], ["Si", 0.4755, 0.9652, 0.4402], ["Si", 0.7584, 0.2806, 0.4438], ["Si", 0.4729, 0.5018, 0.4385], ["Si", 0.7969, 0.7885, 0.4288], ["Ge", 0.1169, 0.3606, 0.4008], ["Si", 0.3712, 0.1159, 0.397], ["Ge", 0.1237, 0.8669, 0.3884], ["Si", 0.3694, 0.6264, 0.3912], ["Ge", 0.6136, 0.3782, 0.3979], ["Si", 0.8602, 0.1399, 0.3933], ["Ge", 0.6242, 0.8736, 0.3942], ["Si", 0.8844, 0.6251, 0.3918], ["Si", 0.9956, 0.2506, 0.3493], ["Ge", 0.2537, 0.9991, 0.3472], ["Si", 1.0, 0.7438, 0.3457], ["Ge", 0.2428, 0.4925, 0.3508], ["Si", 0.4953, 0.2468, 0.3515], ["Ge", 0.7463, 0.0046, 0.3484], ["Si", 0.4995, 0.7473, 0.3485], ["Ge", 0.7465, 0.5002, 0.3501], ["Si", 0.1236, 0.1264, 0.3046], ["Si", 0.3764, 0.3736, 0.3046], ["Si", 0.1236, 0.6264, 0.3046], ["Si", 0.3764, 0.8736, 0.3046], ["Si", 0.6236, 0.1264, 0.3046], ["Si", 0.8764, 0.3736, 0.3046], ["Si", 0.6236, 0.6264, 0.3046], ["Si", 0.8764, 0.8736, 0.3046], ["Si", 0.9986, 0.0014, 0.2621], ["Si", 0.2514, 0.2486, 0.2621], ["Si", 0.9986, 0.5014, 0.2621], ["Si", 0.2514, 0.7486, 0.2621], ["Si", 0.4986, 0.0014, 0.2621], ["Si", 0.7514, 0.2486, 0.2621], ["Si", 0.4986, 0.5014, 0.2621], ["Si", 0.7514, 0.7486, 0.2621], ["Ge", 0.1236, 0.3736, 0.2186], ["Si", 0.3764, 0.1264, 0.2186], ["Ge", 0.1236, 0.8736, 0.2186], ["Si", 0.3764, 0.6264, 0.2186], ["Ge", 0.6236, 0.3736, 0.2186], ["Si", 0.8764, 0.1264, 0.2186], ["Ge", 0.6236, 0.8736, 0.2186], ["Si", 0.8764, 0.6264, 0.2186], ["Si", 0.9986, 0.2486, 0.1741], ["Ge", 0.2514, 0.0014, 0.1741], ["Si", 0.9986, 0.7486, 0.1741], ["Ge", 0.2514, 0.5014, 0.1741], ["Si", 0.4986, 0.2486, 0.1741], ["Ge", 0.7514, 0.0014, 0.1741], ["Si", 0.4986, 0.7486, 0.1741], ["Ge", 0.7514, 0.5014, 0.1741], ["Si", 0.1236, 0.1264, 0.1306], ["Si", 0.3764, 0.3736, 0.1306], ["Si", 0.1236, 0.6264, 0.1306], ["Si", 0.3764, 0.8736, 0.1306], ["Si", 0.6236, 0.1264, 0.1306], ["Si", 0.8764, 0.3736, 0.1306], ["Si", 0.6236, 0.6264, 0.1306], ["Si", 0.8764, 0.8736, 0.1306], ["Si", 0.0008, 0.9983, 0.0877], ["Si", 0.2514, 0.2519, 0.0877], ["Si", 0.004, 0.4962, 0.0885], ["Si", 0.2477, 0.7561, 0.0894], ["Si", 0.5011, 0.9968, 0.0869], ["Si", 0.7489, 0.2492, 0.0851], ["Si", 0.497, 0.5079, 0.0854], ["Si", 0.7566, 0.7429, 0.0863], ["Ge", 0.1113, 0.3593, 0.0431], ["Si", 0.3879, 0.1378, 0.045], ["Ge", 0.1252, 0.8752, 0.0419], ["Si", 0.3721, 0.644, 0.0452], ["Ge", 0.6349, 0.3944, 0.0384], ["Si", 0.8857, 0.1264, 0.0444], ["Ge", 0.6232, 0.8605, 0.0431], ["Si", 0.8934, 0.6234, 0.0427], ["Si", 0.9879, 0.2314, 0.9899], ["Ge", 0.2308, 0.0412, 0.0041], ["Si", 0.033, 0.7225, 0.998], ["Ge", 0.2379, 0.5104, 0.0089], ["Si", 0.5134, 0.2037, 0.9879], ["Ge", 0.7414, 0.0108, 0.0056], ["Si", 0.4925, 0.755, 0.996], ["Ge", 0.8038, 0.473, 0.9953], ["O", 0.9421, 0.8159, 0.7269], ["O", 0.6527, 0.5426, 0.6846], ["O", 0.3659, 0.5986, 0.5629], ["O", 0.4559, 0.0026, 0.6589], ["Hf", 0.1926, 0.5765, 0.7902], ["O", 0.9498, 0.7669, 0.5326], ["Hf", 0.0947, 0.669, 0.5227], ["O", 0.1336, 0.1701, 0.9811], ["O", 0.5913, 0.3784, 0.8842], ["O", 0.1248, 0.6136, 0.9797], ["Hf", 0.7162, 0.222, 0.7402], ["O", 0.5094, 0.7721, 0.5431], ["O", 0.3852, 0.571, 0.8968], ["O", 0.2047, 0.713, 0.7323], ["Hf", 0.5169, 0.5113, 0.7535], ["Hf", 0.5428, 0.5817, 0.5363], ["Hf", 0.2855, 0.3455, 0.7076], ["O", 0.1084, 0.3657, 0.6996], ["Hf", 0.9138, 0.9001, 0.9122], ["O", 0.5274, 0.8237, 0.81], ["O", 0.7831, 0.9863, 0.9498], ["O", 0.6533, 0.6531, 0.7559], ["Ge", 0.1261, 0.9235, 0.6014], ["O", 0.7766, 0.5116, 0.8357], ["O", 0.1336, 0.3181, 0.9024], ["Hf", 0.7941, 0.0075, 0.5932], ["O", 0.4401, 0.6435, 0.7129], ["Hf", 0.2023, 0.5318, 0.9107], ["O", 0.4303, 0.0688, 0.7921], ["O", 0.0903, 0.0828, 0.4487], ["O", 0.9651, 0.796, 0.9608], ["O", 0.7358, 0.6247, 0.5487], ["Hf", 0.5821, 0.0088, 0.8196], ["O", 0.7196, 0.9014, 0.7858], ["O", 0.8474, 0.0452, 0.8729], ["O", 0.304, 0.4625, 0.9601], ["O", 0.5366, 0.588, 0.4747], ["O", 0.6867, 0.8949, 0.6255], ["O", 0.7137, 0.8345, 0.7113], ["O", 0.9711, 0.9519, 0.6031], ["O", 0.5913, 0.5626, 0.6034], ["Hf", 0.7832, 0.6574, 0.7005], ["Hf", 0.9633, 0.3893, 0.7333], ["O", 0.4172, 0.719, 0.6394], ["O", 0.9586, 0.9883, 0.7808], ["Hf", 0.9065, 0.1315, 0.8197], ["O", 0.1825, 0.8288, 0.5587], ["O", 0.8172, 0.6807, 0.6387], ["O", 0.8872, 0.2499, 0.7689], ["O", 0.2054, 0.063, 0.6014], ["Ge", 0.7874, 0.1482, 0.9187], ["O", 0.2821, 0.2064, 0.7521], ["Hf", 0.3347, 0.7901, 0.6946], ["O", 0.3344, 0.195, 0.6708], ["O", 0.293, 0.1053, 0.8739], ["O", 0.1558, 0.7003, 0.8995], ["O", 0.8083, 0.1954, 0.5749], ["Hf", 0.6313, 0.2397, 0.5497], ["Hf", 0.1403, 0.1338, 0.9136], ["O", 0.0779, 0.9583, 0.889], ["O", 0.4557, 0.8645, 0.9635], ["O", 0.0183, 0.5461, 0.4847], ["O", 0.3117, 0.4715, 0.6402], ["O", 0.0454, 0.4468, 0.7883], ["Hf", 0.3507, 0.7824, 0.5845], ["Ge", 0.8405, 0.9252, 0.7474], ["Hf", 0.3907, 0.0761, 0.7199], ["Ge", 0.7984, 0.7551, 0.5227], ["O", 0.7469, 0.1052, 0.6459], ["O", 0.6121, 0.6336, 0.8895], ["O", 0.2428, 0.3733, 0.5582], ["Ge", 0.5563, 0.9305, 0.5393], ["O", 0.7021, 0.1521, 0.8064], ["O", 0.8492, 0.7671, 0.8803], ["O", 0.4206, 0.9505, 0.5755], ["O", 0.9568, 0.1547, 0.9405], ["O", 0.543, 0.3522, 0.9872], ["Ge", 0.2529, 0.5002, 0.5897], ["O", 0.5421, 0.6328, 0.974], ["O", 0.4922, 0.8831, 0.7258], ["O", 0.8107, 0.3151, 0.6953], ["O", 0.3636, 0.8486, 0.8778], ["O", 0.2123, 0.713, 0.4784], ["O", 0.894, 0.8963, 0.4456], ["Ge", 0.7529, 0.5781, 0.6045], ["Hf", 0.486, 0.5471, 0.6579], ["Hf", 0.0324, 0.3844, 0.8526], ["O", 0.2576, 0.1993, 0.4863], ["O", 0.5318, 0.3986, 0.5331], ["O", 0.9068, 0.5519, 0.7226], ["Hf", 0.4649, 0.685, 0.8524], ["O", 0.6242, 0.0605, 0.5644], ["Hf", 0.5345, 0.5033, 0.929], ["O", 0.7428, 0.5142, 0.9442], ["O", 0.6169, 0.3056, 0.6109], ["O", 0.4965, 0.5505, 0.8127], ["O", 0.5619, 0.0136, 0.8786], ["Hf", 0.6938, 0.3575, 0.8353], ["O", 0.4374, 0.198, 0.5602], ["O", 0.8622, 0.3854, 0.4537], ["O", 0.0819, 0.1881, 0.8317], ["O", 0.4625, 0.4051, 0.7], ["O", 0.3108, 0.471, 0.7574], ["O", 0.6444, 0.1403, 0.9962], ["O", 0.6337, 0.3672, 0.7717], ["O", 0.5281, 0.9925, 0.4884], ["O", 0.366, 0.8678, 0.448], ["Hf", 0.1068, 0.8542, 0.7575], ["O", 0.1942, 0.9557, 0.805], ["Hf", 0.4175, 0.9875, 0.9177], ["O", 0.8645, 0.2904, 0.8531], ["Hf", 0.807, 0.5957, 0.8892], ["O", 0.0844, 0.7404, 0.8054], ["O", 0.3775, 0.4139, 0.464], ["O", 0.4535, 0.152, 0.9457], ["Hf", 0.2556, 0.1184, 0.8126], ["O", 0.8352, 0.4459, 0.6055], ["O", 0.2538, 0.9449, 0.7209], ["O", 0.7483, 0.724, 0.4726], ["O", 0.9774, 0.5146, 0.8916], ["O", 0.6986, 0.2383, 0.4888], ["Ge", 0.6021, 0.8031, 0.7594], ["Hf", 0.6399, 0.981, 0.6766], ["O", 0.2997, 0.6934, 0.8216], ["Hf", 0.7788, 0.2876, 0.6304], ["O", 0.2494, 0.0093, 0.9481], ["Hf", 0.3587, 0.3141, 0.5168], ["O", 0.7851, 0.0524, 0.7211], ["O", 0.9019, 0.3512, 0.9777], ["O", 0.1927, 0.4871, 0.8475], ["O", 0.5671, 0.1338, 0.718], ["Hf", 0.3735, 0.106, 0.6119], ["O", 0.7297, 0.8888, 0.5403], ["Hf", 0.1922, 0.819, 0.8568], ["O", 0.225, 0.8383, 0.6372], ["O", 0.127, 0.5878, 0.5787]]}, "definitions": "The barrier for holes is the channel's valence edge less the insulator's, and that for electrons is the insulator's conduction edge less the channel's. By our own rule, the glass's valence edge passes over one filled level for every 20 anions, which in oxides usually puts it 0.2 to 0.7 eV under the highest, and with nitrogen can put it further. Its conduction edge passes over up to as many empty levels that are spread over fewer than ten atoms.", "run_times": ["r²SCAN and HSE06 on the channel's crystal in our DFT code (8 atoms): 120 s on 16 vCPUs (Intel Xeon).", "melt, quench and vibrations of the glass with PET-MAD, 6 runs (105 atoms): 1,122 to 1,193 s each on 4 vCPUs (Intel Xeon).", "r²SCAN relaxation of the glass in our DFT code, 6 runs (105 atoms): 299 to 1,637 s each on 16 vCPUs (Intel Xeon).", "levels of the glass in our DFT code, once with HSE06 and twice with dielectric-dependent PBE0, 6 runs (105 atoms): 559 to 3,301 s each on 16 vCPUs (Intel Xeon).", "melt and quench of the insulator on the channel with PET-MAD, 10 runs (224 atoms): 537 to 1,112 s each on 16 vCPUs (AMD EPYC, Intel Xeon).", "r²SCAN relaxation of the stack in our DFT code, 10 runs (224 atoms): 245 to 516 s each on 16 vCPUs (AMD EPYC, Intel Xeon)."]}